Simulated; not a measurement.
{"formula": "Na2UI6", "space_group": "R-3", "property": "Bader charges", "method": {"name": "r²SCAN+rVV10, with Bader's analysis of the density", "program": "our DFT code", "known_error": "In our tests on over 100 crystals, our DFT code's and VASP's mean charges of an element differed by 0.01 e in the median, and by about 0.3 e at most, in perchlorates, where our DFT code's match a calculation with all the electrons."}, "notes": ["A Bader charge is not an oxidation state: in a salt it's usually smaller, and in an alloy it also counts how the atoms share the space.", "Our own script averages the atoms' charges, and gives any maximum of the density on a bond between two like atoms of a non-metal or metalloid to those atoms.", "The values leave out spin–orbit coupling.", "The remaining notes are on the crystal's structure and ground state.", "A partly filled 5f shell has several states in r²SCAN, and a calculation can end in one that is up to 0.1 eV per atom above the lowest, with another gap and another ranking of the magnetic orders.", "The ground state's moments on uranium are the spins alone, without the orbital moments that spin–orbit coupling brings. The real moments on uranium, and their order, may be quite different, or they may vanish.", "r²SCAN puts the filled 5f levels of uranium too high and the empty ones too low, so the real gap may be much wider than r²SCAN's, as it was by 1.5 to 2 eV in our tests of three dioxides.", "With spin–orbit coupling a gap in r²SCAN+rVV10 is usually too narrow, so it needn't be nearer the real one than the gap without.", "r²SCAN+rVV10 can choose the wrong magnetic order, or give one to a crystal that really has none."], "caution": "The crystal's structure or ground state is in some doubt; see the notes after the results.", "structure": {"cell": {"a": 7.714, "c": 20.765}, "sites": [["Na", "6c", 0, 0, 0.3311], ["U", "3a", 0, 0, 0], ["I", "18f", 0.005, 0.3201, 0.0853]], "relaxed_in": "r²SCAN+rVV10", "starting_structure": "a calculated one from the Materials Project"}, "values": {"mean_charges_e": {"Na": 0.86, "U": 2.0, "I": -0.62}, "mean_basin_volumes_Å3": {"Na": 10.0, "U": 21.8, "I": 52.1}}, "ground_state": {"method": "r²SCAN+rVV10", "program": "our DFT code", "energy_above_hull_meV_per_atom": 0, "magnetic_order": "antiferromagnetic", "kind_of_order_is_decided_in_this_method": false}, "notes_on_the_results": {"notes": ["The remaining notes are on the crystal's structure and ground state.", "The magnetic order is undecided, since the states that were compared may fill their orbitals differently.", "In its magnetic order, a distortion strains the crystal by up to 0.4% and shifts atoms by up to 0.01 Å, which is averaged out in the structure that is given.", "The ground state's band edges weren't searched for again with spin–orbit coupling, so its gap with that may be too wide."]}, "run_times": {"this_property": ["Our DFT code, r²SCAN+rVV10 single point with Bader charges (18 atoms, 200 k-points, spin-polarised): 9.6 min on 16 vCPUs (Intel Xeon)."]}}